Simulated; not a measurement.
{"material": "BaHf₀.₂₅Ge₀.₇₅O₃/YGa₀.₂₅Lu₀.₇₅O₃ on BaHf₀.₂₅Ge₀.₇₅O₃(001)", "family": "junctions of perovskite oxides", "design": {"substrate": "BaHf0.25Ge0.75O3", "face": "001", "first": "BaHf0.25Ge0.75O3", "second": "YGa0.25Lu0.75O3"}, "junction": "BaHf₀.₂₅Ge₀.₇₅O₃/YGa₀.₂₅Lu₀.₇₅O₃ on BaHf₀.₂₅Ge₀.₇₅O₃(001)", "structure": "perovskite", "substrate": "BaHf₀.₂₅Ge₀.₇₅O₃", "face": "(001)", "method": {"program": "dft", "version": "0.2.0 for most permittivities and relaxations of superlattices", "settings": "PAW at 520 eV. Each layer is relaxed in r²SCAN as a strained bulk crystal. Its band edges are those of a dielectric-dependent hybrid, which is PBE0 with its share of exact exchange set once to the inverse of the layer's electronic permittivity in r²SCAN. r²SCAN adds the shifts from a finer k-mesh and from spin–orbit coupling. The potentials at the atoms of an r²SCAN superlattice line up the two layers, whose middles are held while the interfaces relax, and the barriers are the mean of its two interfaces'."}, "check_against_measurements": {"summary": "The barrier for holes was compared with five measured junctions (Schafranek et al., 2011; Treske et al., 2015; Baniecki et al., 2017; Kim et al., 2019; Hoffmann et al., 2026), which are too few for a verdict. Two of the five are photoemission values that their authors think 0.3 and 0.4 eV too small, and two more junctions were left out since laboratories disagree. Its mean error was 0.58 eV in a value, more than the measured values' mean size of 0.34 eV, and 0.43 eV in a change between two junctions, which beats predicting no change (0.73 eV) only through one of the five. Two barriers calculated as 1.1 eV were measured as 0.16 and 0.30 eV, and one calculated as −0.54 eV as 0.15 eV. HSE06, which hadn't been chosen beforehand, did better on the same five, with 0.37 eV in a value and 0.16 eV in a change. The barrier for electrons did worse than predicting no change, with a mean error of 1.2 eV on six junctions, whose values were derived from valence offsets and gaps, or from tunnelling fits that their authors call underestimates (Kim et al., 2017 and 2019; Cho et al., 2021). Alloys and the gaps are unchecked.", "properties": {"barrier for holes": {"bar": "missed, with too few cases, an error in a change of 0.43 eV, against a bar of 0.35 and 0.73 for predicting no change, and an error in a value of 0.58 eV, against a bar of 0.17", "least_change_taken_as_resolved": "0.75 eV"}}, "failed": {"barrier for electrons": "an error in a change of 0.83 eV, against a bar of 0.13 and 0.27 for predicting no change"}}, "warnings": "An alloy is one small ordered cell, the interfaces are undoped, and the atoms don't vibrate. Whether a layer could be grown, or would relax its strain, separate or take another structure, is untested. Each bulk layer keeps a centre of inversion, so a ferroelectric is calculated unpolarised. The superlattice's free planes can polarise. In five junctions with a titanate, barring their moves in the plane changed the r²SCAN line-up by up to 0.05 eV. Relaxed in the DFT code's r²SCAN, eleven alloys' lattice constants lay from 0.1% below to 0.8% above the interpolated ones, so an alloy's strains can be out by that much. Two B cations in equal amounts are in rock-salt order, whose gap may be far from a random alloy's. The layers share an AO plane at one interface and a BO₂ plane at the other, and the barriers are the mean of the two. Those planes leave no charge even where the cations' valences differ, so any electron gas is left out.", "definitions": "The barrier for electrons is the second layer's conduction edge less the first's, and that for holes is the first's valence edge less the second's. Of the four methods, the last is the result, and the only one that the check against measurements speaks of. The substrate only sets the lattice in the plane. Strain is positive under tension, against a lattice that in an alloy is interpolated linearly between calculated ones.", "barriers_from_the_first_layer_into_the_second_eV": {"r²SCAN": {"electrons": 2.712, "holes": -0.631}, "HSE06": {"electrons": 2.715, "holes": -0.398}, "dielectric-dependent hybrid": {"electrons": 2.796, "holes": -0.252}, "that hybrid with spin–orbit coupling": {"electrons": 2.794, "holes": -0.451}}, "calculated_alignment": "staggered (type II)", "layers": [{"material": "BaHf₀.₂₅Ge₀.₇₅O₃", "is_an_ordered_model_of_an_alloy": true, "strains_along_the_cell_vectors_in_the_plane_percent": [0.0, 0.0], "principal_strains_in_the_plane_percent": [0.0, 0.0], "strain_along_the_growth_percent": -0.08, "mean_bonds_A": {"Hf–O": 2.088, "Ge–O": 1.959}, "mean_B_O_B_angles_degrees": {"in the plane": 180.0, "across the plane": 180.0}, "electronic_permittivity_r2scan": 4.62, "share_of_exact_exchange": 0.217, "orbitals_of_the_edges_r2scan": {"valence": {"O 2p": 1.0}, "conduction": {"O 2s": 0.18, "O 2p": 0.23, "Hf 6s": 0.045, "Ge 4s": 0.516, "Ba 5s": 0.005, "Ba 6s": 0.017}}, "gap_eV": {"r²SCAN": 2.155, "HSE06": 3.198, "dielectric-dependent hybrid": 3.597, "that hybrid with spin–orbit coupling": 3.598}, "structure_before_relaxing_A": {"symbols": ["O", "O", "O", "O", "O", "O", "O", "O", "O", "O", "O", "O", "Hf", "Ge", "Ge", "Ge", "Ba", "Ba", "Ba", "Ba"], "cell": [[5.633, 0.0, 0.0], [0.0, 5.633, 0.0], [0.0, 0.0, 7.966]], "positions": [[1.267425, 1.549075, -0.199157], [4.083925, 1.267425, 0.199157], [1.549075, 4.365575, -0.199157], [4.365575, 4.083925, 0.199157], [0.281641, 0.0, 1.9915], [2.534859, 2.8165, 1.9915], [1.267425, 1.549075, 4.182157], [4.083925, 1.267425, 3.783843], [1.549075, 4.365575, 4.182157], [4.365575, 4.083925, 3.783843], [-0.281641, 0.0, 5.9745], [3.098141, 2.8165, 5.9745], [0.0, 0.0, 0.0], [2.8165, 2.8165, 0.0], [0.0, 0.0, 3.983], [2.8165, 2.8165, 3.983], [2.8165, 0.0, 1.9915], [0.0, 2.8165, 1.9915], [2.8165, 0.0, 5.9745], [0.0, 2.8165, 5.9745]]}, "structure_after_relaxing_A": {"symbols": ["O", "O", "O", "O", "O", "O", "O", "O", "O", "O", "O", "O", "Hf", "Ge", "Ge", "Ge", "Ba", "Ba", "Ba", "Ba"], "cell": [[5.633, 0.0, 0.0], [0.0, 5.633, 0.0], [-4e-06, -1.1e-05, 7.959905]], "positions": [[1.4768, 1.476803, 7.959908], [4.15619, 1.47681, -7e-06], [1.476805, 4.156179, 7.959912], [4.156195, 4.156186, -3e-06], [0.0, 2e-06, 2.086639], [2.816501, 2.816496, 2.074899], [1.401285, 1.401291, 3.979946], [4.231669, 1.401304, 3.979955], [1.401327, 4.231685, 3.97995], [4.23171, 4.231698, 3.979959], [5.632995, -1.3e-05, 5.873266], [2.816495, 2.816493, 5.885006], [0.0, -0.0, 0.0], [2.8165, 2.8165, 0.0], [-2e-06, -6e-06, 3.979953], [2.816498, 2.816494, 3.979953], [2.816503, -1.5e-05, 2.060417], [-9e-06, 2.816499, 2.060413], [2.816493, 4e-06, 5.899488], [5e-06, 2.81649, 5.899492]]}}, {"material": "YGa₀.₂₅Lu₀.₇₅O₃", "is_an_ordered_model_of_an_alloy": true, "strains_along_the_cell_vectors_in_the_plane_percent": [-0.46, -0.46], "principal_strains_in_the_plane_percent": [-0.46, -0.46], "strain_along_the_growth_percent": 1.87, "mean_bonds_A": {"Ga–O": 2.046, "Lu–O": 2.197}, "warning": "The spin–orbit shift of a valence edge with Lu 4f in it is r²SCAN's, and is too large. In LaLuO₃ the DFT code gives 0.21 eV in r²SCAN, and 0.04 eV in the hybrid itself.", "mean_B_O_B_angles_degrees": {"in the plane": 138.7, "across the plane": 133.8}, "electronic_permittivity_r2scan": 4.17, "share_of_exact_exchange": 0.24, "orbitals_of_the_edges_r2scan": {"valence": {"O 2p": 0.662, "Lu 5p": 0.008, "Lu 4f": 0.307, "Y 4d": 0.02}, "conduction": {"O 2s": 0.226, "O 2p": 0.066, "Ga 4s": 0.149, "Lu 5s": 0.008, "Lu 6s": 0.124, "Lu 5d": 0.072, "Y 4s": 0.011, "Y 5s": 0.241, "Y 4d": 0.104}}, "gap_eV": {"r²SCAN": 4.235, "HSE06": 5.515, "dielectric-dependent hybrid": 6.141, "that hybrid with spin–orbit coupling": 5.941}, "structure_before_relaxing_A": {"symbols": ["O", "O", "O", "O", "O", "O", "O", "O", "O", "O", "O", "O", "Ga", "Lu", "Lu", "Lu", "Y", "Y", "Y", "Y"], "cell": [[5.633, 0.0, 0.0], [0.0, 5.633, 0.0], [0.0, 0.0, 8.025143]], "positions": [[1.267425, 1.549075, -0.200629], [4.083925, 1.267425, 0.200629], [1.549075, 4.365575, -0.200629], [4.365575, 4.083925, 0.200629], [0.281649, 0.0, 2.006286], [2.534851, 2.8165, 2.006286], [1.267425, 1.549075, 4.213201], [4.083925, 1.267425, 3.811942], [1.549075, 4.365575, 4.213201], [4.365575, 4.083925, 3.811942], [-0.281649, 0.0, 6.018857], [3.098149, 2.8165, 6.018857], [0.0, 0.0, 0.0], [2.8165, 2.8165, 0.0], [0.0, 0.0, 4.012572], [2.8165, 2.8165, 4.012572], [2.8165, 0.0, 2.006286], [0.0, 2.8165, 2.006286], [2.8165, 0.0, 6.018857], [0.0, 2.8165, 6.018857]]}, "structure_after_relaxing_A": {"symbols": ["O", "O", "O", "O", "O", "O", "O", "O", "O", "O", "O", "O", "Ga", "Lu", "Lu", "Lu", "Y", "Y", "Y", "Y"], "cell": [[5.633, 0.0, 0.0], [0.0, 5.633, 0.0], [0.116641, -0.131165, 8.152449]], "positions": [[1.127501, 1.531276, 7.677421], [4.031708, 1.049526, 0.515882], [1.717933, 4.452309, 7.636568], [4.62214, 3.970559, 0.475029], [0.822137, 0.325503, 1.961269], [2.064101, 3.163428, 2.034266], [1.159363, 1.648716, 4.814176], [3.957945, 1.02593, 3.370268], [1.791696, 4.475905, 4.782181], [4.590278, 3.853119, 3.338273], [4.927504, -0.456668, 6.19118], [3.68554, 2.338408, 6.118183], [0.0, 0.0, 0.0], [2.8165, 2.8165, -0.0], [0.058321, -0.065582, 4.076225], [2.874821, 2.750918, 4.076225], [2.989273, -0.329633, 1.959947], [-0.060502, 2.451937, 1.900365], [2.760369, 0.198468, 6.192502], [0.177143, 3.049898, 6.252084]]}}], "superlattice": {"thicknesses_A": {"BaHf₀.₂₅Ge₀.₇₅O₃": 21.9, "YGa₀.₂₅Lu₀.₇₅O₃": 26.5}, "atoms_held": [1, 3, 6, 8, 11, 14, 17, 20, 23, 26, 29, 31, 34, 36, 39, 42, 45, 48, 51, 53, 56, 59, 63, 66, 70, 73, 76, 79, 82, 85, 89, 92, 95, 98, 102, 105, 108, 111, 115, 118], "structure_before_relaxing_A": {"symbols": ["O", "O", "O", "O", "O", "O", "O", "O", "O", "O", "O", "O", "O", "O", "O", "O", "O", "O", "O", "O", "O", "O", "O", "O", "O", "O", "O", "O", "O", "O", "O", "O", "O", "Hf", "Hf", "Hf", "Ge", "Ge", "Ge", "Ge", "Ge", "Ge", "Ge", "Ge", "Ba", "Ba", "Ba", "Ba", "Ba", "Ba", "Ba", "Ba", "Ba", "Ba", "Ba", "O", "O", "O", "O", "O", "O", "O", "O", "O", "O", "O", "O", "O", "O", "O", "O", "O", "O", "O", "O", "O", "O", "O", "O", "O", "O", "O", "O", "O", "O", "O", "O", "O", "O", "O", "O", "O", "O", "O", "Ga", "Ga", "Ga", "Lu", "Lu", "Lu", "Lu", "Lu", "Lu", "Lu", "Lu", "Lu", "Lu", "Y", "Y", "Y", "Y", "Y", "Y", "Y", "Y", "Y", "Y", "Y", "Y", "Y"], "cell": [[5.633, 0.0, 0.0], [0.0, 5.633, 0.0], [0.379072, -0.426317, 48.385198]], "positions": [[1.476804, 1.476814, 3e-06], [1.4768, 1.476803, 7.959908], [1.476796, 1.476792, 15.919813], [4.156186, 1.476799, 7.959898], [4.156182, 1.476788, 15.919803], [1.476809, 4.15619, 7e-06], [1.476805, 4.156179, 7.959912], [1.476801, 4.156168, 15.919817], [4.156191, 4.156175, 7.959902], [4.156187, 4.156164, 15.919807], [5.633, 2e-06, 2.086639], [5.632996, -9e-06, 10.046544], [5.632992, -2e-05, 18.006449], [2.816501, 2.816496, 2.074899], [2.816497, 2.816485, 10.034804], [2.816493, 2.816474, 17.994709], [1.401285, 1.401291, 3.979946], [1.401281, 1.40128, 11.939851], [1.401277, 1.401269, 19.899756], [4.231669, 1.401304, 3.979955], [4.231665, 1.401293, 11.93986], [4.231661, 1.401282, 19.899765], [1.401327, 4.231685, 3.97995], [1.401323, 4.231674, 11.939855], [1.401319, 4.231663, 19.89976], [4.23171, 4.231698, 3.979959], [4.231706, 4.231687, 11.939864], [4.231702, 4.231676, 19.899769], [5.632995, -1.3e-05, 5.873266], [5.632991, -2.4e-05, 13.833171], [2.816495, 2.816493, 5.885006], [2.816491, 2.816482, 13.844911], [2.816487, 2.816471, 21.804816], [0.0, 0.0, -0.0], [5.632996, -1.1e-05, 7.959905], [5.632992, -2.2e-05, 15.91981], [2.816496, 2.816489, 7.959905], [2.816492, 2.816478, 15.91981], [5.632998, -6e-06, 3.979953], [5.632994, -1.7e-05, 11.939858], [5.63299, -2.8e-05, 19.899763], [2.816498, 2.816494, 3.979953], [2.816494, 2.816483, 11.939858], [2.81649, 2.816472, 19.899763], [2.816503, -1.5e-05, 2.060417], [2.816499, -2.6e-05, 10.020322], [2.816495, -3.7e-05, 17.980227], [5.632991, 2.816499, 2.060413], [5.632987, 2.816488, 10.020318], [5.632983, 2.816477, 17.980223], [2.816493, 4e-06, 5.899488], [2.816489, -7e-06, 13.859393], [5.633005, 2.81649, 5.899492], [5.633001, 2.816479, 13.859397], [5.632997, 2.816468, 21.819302], [1.040009, 1.629619, 23.452823], [1.15665, 1.498454, 31.605272], [1.273291, 1.367289, 39.757721], [4.060857, 1.016704, 24.443733], [4.177498, 0.885539, 32.596182], [4.294139, 0.754374, 40.748631], [4.031708, 1.049526, 0.515882], [1.630441, 4.550652, 23.41197], [1.747082, 4.419487, 31.564419], [1.863723, 4.288322, 39.716868], [4.651289, 3.937737, 24.40288], [4.76793, 3.806572, 32.555329], [4.884571, 3.675407, 40.707778], [4.62214, 3.970559, 0.475029], [0.851286, 0.292681, 25.88912], [0.967927, 0.161516, 34.041569], [1.084568, 0.030351, 42.194018], [2.09325, 3.130606, 25.962117], [2.209891, 2.999441, 34.114566], [2.326532, 2.868276, 42.267015], [1.188512, 1.615894, 28.742027], [1.305153, 1.484729, 36.894476], [1.421794, 1.353564, 45.046925], [3.987094, 0.993108, 27.298119], [4.103735, 0.861943, 35.450568], [4.220376, 0.730778, 43.603017], [1.820845, 4.443083, 28.710032], [1.937486, 4.311918, 36.862481], [2.054127, 4.180753, 45.01493], [4.619427, 3.820297, 27.266124], [4.736068, 3.689132, 35.418573], [4.852709, 3.557967, 43.571022], [4.840012, 5.274675, 21.966582], [4.956653, 5.14351, 30.119031], [5.073294, 5.012345, 38.27148], [5.189935, 4.88118, 46.423929], [3.714689, 2.305586, 30.046034], [3.83133, 2.174421, 38.198483], [3.947971, 2.043256, 46.350932], [5.662149, -0.032822, 23.927851], [5.77879, -0.163987, 32.0803], [5.895431, -0.295152, 40.232749], [2.845649, 2.783678, 23.927851], [2.96229, 2.652513, 32.0803], [3.078931, 2.521348, 40.232749], [2.8165, 2.8165, -0.0], [5.72047, -0.098404, 28.004076], [5.837111, -0.229569, 36.156525], [5.953752, -0.360734, 44.308974], [2.90397, 2.718096, 28.004076], [3.020611, 2.586931, 36.156525], [3.137252, 2.455766, 44.308974], [3.018422, 5.270545, 25.887798], [3.135063, 5.13938, 34.040247], [3.251704, 5.008215, 42.192696], [5.601647, 2.419115, 25.828216], [5.718288, 2.28795, 33.980665], [5.834929, 2.156785, 42.133114], [2.672877, 0.296811, 21.967904], [2.789518, 0.165646, 30.120353], [2.906159, 0.034481, 38.272802], [3.0228, -0.096684, 46.425251], [5.839292, 3.017076, 30.179935], [0.322933, 2.885911, 38.332384], [0.439574, 2.754746, 46.484833]]}, "structure_after_relaxing_A": {"symbols": ["O", "O", "O", "O", "O", "O", "O", "O", "O", "O", "O", "O", "O", "O", "O", "O", "O", "O", "O", "O", "O", "O", "O", "O", "O", "O", "O", "O", "O", "O", "O", "O", "O", "Hf", "Hf", "Hf", "Ge", "Ge", "Ge", "Ge", "Ge", "Ge", "Ge", "Ge", "Ba", "Ba", "Ba", "Ba", "Ba", "Ba", "Ba", "Ba", "Ba", "Ba", "Ba", "O", "O", "O", "O", "O", "O", "O", "O", "O", "O", "O", "O", "O", "O", "O", "O", "O", "O", "O", "O", "O", "O", "O", "O", "O", "O", "O", "O", "O", "O", "O", "O", "O", "O", "O", "O", "O", "O", "O", "Ga", "Ga", "Ga", "Lu", "Lu", "Lu", "Lu", "Lu", "Lu", "Lu", "Lu", "Lu", "Lu", "Y", "Y", "Y", "Y", "Y", "Y", "Y", "Y", "Y", "Y", "Y", "Y", "Y"], "cell": [[5.633, 0.0, 0.0], [0.0, 5.633, 0.0], [0.379072, -0.426317, 48.385198]], "positions": [[1.055099, 1.662723, -0.55493], [1.4768, 1.476803, 7.959908], [1.469121, 1.468409, 15.907183], [4.156186, 1.476799, 7.959898], [4.147541, 1.481605, 15.935457], [1.599399, 4.565156, -0.578327], [1.476805, 4.156179, 7.959912], [1.454485, 4.145627, 15.904268], [4.156191, 4.156175, 7.959902], [4.137254, 4.151164, 15.9331], [5.677647, 0.018881, 2.08448], [5.632996, -9e-06, 10.046544], [5.632022, -0.008891, 18.008778], [2.754136, 2.821957, 2.192503], [2.816497, 2.816485, 10.034804], [2.731401, 2.821284, 17.996403], [1.405359, 1.372723, 4.059326], [1.401281, 1.40128, 11.939851], [1.229066, 1.164158, 20.126237], [4.225913, 1.390488, 4.01124], [4.231665, 1.401293, 11.93986], [4.061109, 1.368653, 19.717552], [1.365107, 4.213418, 4.055541], [1.401323, 4.231674, 11.939855], [1.685459, 4.195029, 20.13894], [4.230878, 4.238318, 4.007963], [4.231706, 4.231687, 11.939864], [4.353677, 4.173453, 19.74351], [5.615912, -0.002321, 5.899748], [5.632991, -2.4e-05, 13.833171], [2.821699, 2.814506, 5.915565], [2.816491, 2.816482, 13.844911], [3.045845, 2.541598, 21.691988], [-0.148681, 0.039362, -0.108748], [5.632996, -1.1e-05, 7.959905], [5.605966, -0.004782, 15.934298], [2.816496, 2.816489, 7.959905], [2.805284, 2.813746, 15.91021], [5.624621, -0.016247, 4.002145], [5.632994, -1.7e-05, 11.939858], [5.393005, 0.10608, 19.973603], [2.789817, 2.795535, 4.039929], [2.816494, 2.816483, 11.939858], [2.983554, 2.942998, 19.888466], [2.784043, -0.026475, 2.176157], [2.816499, -2.6e-05, 10.020322], [2.72699, -0.002567, 17.953602], [5.627321, 2.790016, 2.170495], [5.632987, 2.816488, 10.020318], [5.687893, 2.807291, 17.966758], [2.813819, -0.009802, 5.937324], [2.816489, -7e-06, 13.859393], [5.621168, 2.809961, 5.936441], [5.633001, 2.816479, 13.859397], [5.71316, 2.921909, 21.891874], [1.34023, 1.43852, 23.522911], [1.15665, 1.498454, 31.605272], [1.271927, 1.370999, 39.736468], [4.322981, 1.126188, 24.401984], [4.177498, 0.885539, 32.596182], [4.290149, 0.752112, 40.701483], [3.739523, 0.944753, 0.063976], [1.847105, 4.582445, 23.409512], [1.747082, 4.419487, 31.564419], [1.863281, 4.285693, 39.694237], [4.757678, 4.027087, 24.400536], [4.76793, 3.806572, 32.555329], [4.881852, 3.674564, 40.673853], [4.720389, 3.820094, 0.07326], [0.971618, 0.278864, 25.951698], [0.967927, 0.161516, 34.041569], [1.103013, 0.031869, 42.121611], [2.170406, 3.156181, 25.914943], [2.209891, 2.999441, 34.114566], [2.311716, 2.883384, 42.222954], [1.236345, 1.622514, 28.73504], [1.305153, 1.484729, 36.894476], [1.460416, 1.323408, 44.976164], [4.077369, 1.044881, 27.228181], [4.103735, 0.861943, 35.450568], [4.25718, 0.751292, 43.525316], [1.825964, 4.416882, 28.752586], [1.937486, 4.311918, 36.862481], [2.0516, 4.166913, 44.968835], [4.647128, 3.862743, 27.24011], [4.736068, 3.689132, 35.418573], [4.859102, 3.5659, 43.504779], [5.020007, 5.606962, 21.767813], [4.966968, 5.149818, 30.118371], [5.073294, 5.012345, 38.27148], [5.236329, 4.934631, 46.280587], [3.737689, 2.306532, 30.036338], [3.83133, 2.174421, 38.198483], [3.938301, 2.099169, 46.247569], [5.929181, -0.061834, 24.093], [5.77879, -0.163987, 32.0803], [5.895982, -0.294641, 40.193844], [2.918208, 2.767327, 23.900928], [2.96229, 2.652513, 32.0803], [3.074706, 2.522739, 40.209201], [2.86102, 2.889768, -0.063327], [5.767143, -0.085511, 28.014777], [5.837111, -0.229569, 36.156525], [5.995065, -0.36808, 44.196738], [2.943399, 2.737298, 27.979669], [3.020611, 2.586931, 36.156525], [3.143636, 2.467506, 44.240075], [3.163721, 5.30695, 25.77397], [3.135063, 5.13938, 34.040247], [3.271294, 5.009653, 42.143947], [5.660741, 2.443551, 25.845002], [5.718288, 2.28795, 33.980665], [5.832898, 2.152504, 42.080131], [2.651087, 0.226567, 21.743511], [2.803582, 0.167259, 30.131753], [2.906159, 0.034481, 38.272802], [3.032599, -0.040232, 46.372828], [5.865968, 3.024411, 30.173177], [0.322933, 2.885911, 38.332384], [0.446867, 2.743544, 46.372697]]}}, "run_times": ["r²SCAN relaxation of a strained layer in the DFT code, 4 runs (20 atoms): 34 to 131 s each on 16 vCPUs (AMD EPYC, Intel Xeon).", "r²SCAN bands and permittivity of a strained layer in the DFT code, 2 runs (20 atoms): 44 to 172 s each on 16 vCPUs (AMD EPYC, Intel Xeon).", "r²SCAN, HSE06, dielectric-dependent hybrid and spin–orbit levels of a strained layer in the DFT code, 2 runs (20 atoms): 108 to 217 s each on 16 vCPUs (AMD EPYC).", "r²SCAN relaxation of the superlattice (120 atoms): 573 s on 16 vCPUs (Intel Xeon)."]}